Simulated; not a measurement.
{"formula": "C16H13F6N5O", "space_group": "P1", "property": "band gap", "method": {"name": "HSE06, without phonons or spin–orbit coupling, but for the values that name the coupling", "program": "dft", "known_error": "In our tests on crystals of molecules or rare-gas atoms, HSE06's gap was 2 to 4.6 eV narrower than our G₀W₀'s and 3.8 narrower than one measured band gap, though 0.3 above one edge of absorption."}, "notes": ["Coordinates of k are in the reciprocal axes of the conventional cell."], "structure": {"cell": {"a": 4.562, "b": 5.583, "c": 15.084, "alpha": 97.84, "beta": 90.84, "gamma": 91.79}, "sites": [["C", "1a", 0, 0, 0], ["C", "1a", -0.0058, 0.3372, 0.1583], ["C", "1a", 0.0325, 0.9819, 0.3582], ["C", "1a", 0.0827, 0.2904, 0.4861], ["C", "1a", 0.1182, 0.2407, 0.8373], ["C", "1a", 0.161, 0.0691, 0.4403], ["C", "1a", 0.1634, 0.3977, 0.0787], ["C", "1a", 0.2979, 0.2798, 0.9237], ["C", "1a", 0.6919, 0.0291, 0.2283], ["C", "1a", 0.7528, 0.3351, 0.3673], ["C", "1a", 0.7808, 0.9297, 0.6735], ["C", "1a", 0.7798, 0.8826, 0.7685], ["C", "1a", 0.8228, 0.1145, 0.3194], ["C", "1a", 0.8774, 0.9113, 0.9089], ["C", "1a", 0.8758, 0.4265, 0.4498], ["C", "1a", 0.9063, 0.0704, 0.1546], ["H", "1a", 0.0987, 0.8086, 0.3243], ["H", "1a", 0.1028, 0.9661, 0.1636], ["H", "1a", 0.1264, 0.4038, 0.2179], ["H", "1a", 0.1857, 0.8863, 0.0129], ["H", "1a", 0.2605, 0.2275, 0.7795], ["H", "1a", 0.399, 0.4605, 0.9335], ["H", "1a", 0.4728, 0.1499, 0.9208], ["H", "1a", 0.4934, 0.1269, 0.2185], ["H", "1a", 0.6296, 0.8367, 0.2223], ["H", "1a", 0.6814, 0.8238, 0.0611], ["H", "1a", 0.813, 0.5989, 0.4846], ["H", "1a", 0.7945, 0.4424, 0.1601], ["H", "1a", 0.9679, 0.3869, 0.8334], ["O", "1a", 0.3235, 0.5816, 0.0845], ["N", "1a", 0.1184, 0.248, 0.0004], ["N", "1a", 0.6274, 0.709, 0.7988], ["N", "1a", 0.6909, 0.7278, 0.8887], ["N", "1a", 0.7741, 0.9938, 0.066], ["N", "1a", 0.9423, 0.0154, 0.8353], ["F", "1a", 0.0549, 0.9277, 0.6416], ["F", "1a", 0.2111, 0.3717, 0.565], ["F", "1a", 0.3644, 0.9417, 0.4764], ["F", "1a", 0.554, 0.472, 0.3314], ["F", "1a", 0.6185, 0.7624, 0.6222], ["F", "1a", 0.6759, 0.1488, 0.6655]], "relaxed_in": "r²SCAN+rVV10", "starting_structure": "a measured one from the Crystallography Open Database"}, "values": {"band_gap_eV": 4.88, "gap_type": "indirect", "valence_top_at": "zone-boundary point k = (0.5, 0, 0)", "conduction_bottom_at": "zone-boundary point k = (0, 0.5, 0)", "least_direct_gap_eV": 5.14, "least_direct_gap_at": "zone-boundary point k = (0.5, 0, 0)", "band_gap_with_spin_orbit_eV": 4.88}, "ground_state": {"method": "r²SCAN+rVV10", "program": "dft", "energy_above_hull_meV_per_atom": 314, "band_gap_eV": 3.93, "magnetic_order": "none"}, "notes_on_the_results": {"notes": ["Spin–orbit coupling doesn't change the gap in r²SCAN on this structure, and so is taken not to change HSE06's."]}, "run_times": {"this_property": ["HSE06 single point with band energies (41 atoms, 16 k-points, bands at 4 k-points): 29 s on 16 vCPUs (AMD EPYC).", "r²SCAN single point, 2 runs (41 atoms): 11 s (32 k-points) and 26 s (112 k-points) on 16 vCPUs (AMD EPYC).", "r²SCAN single point with band energies, 2 runs (41 atoms, 32 k-points): 15 s (bands at 14 k-points) and 23 s (bands at 77 k-points) on 16 vCPUs (AMD EPYC).", "r²SCAN+SOC single point with band energies (41 atoms, 32 k-points, with a search for the band edges over many further k-points): 2.4 min on 16 vCPUs (AMD EPYC).", "Together these used 66 vCPU-minutes.", "Of these, the runs added for a study of the band edges with spin–orbit coupling (methods run: r²SCAN, r²SCAN+SOC) used 58 vCPU-minutes.", "A calculation may also rest on runs that weren't added for it."]}}